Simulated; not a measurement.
{"formula": "Ba2Fe4AsP3", "space_group": "Amm2", "property": "electric field gradients and quadrupole couplings", "method": {"name": "r²SCAN", "program": "dft", "known_error": "In our tests on 74 crystals, none a known magnet or with a U, 83 quadrupole couplings lay typically 10% from the measured ones, but small ones can be far off, and in four salts with nearly degenerate d orbitals Fe's Mössbauer splittings were mostly 1.6 to 3 times too large."}, "notes": ["The gradients are for atoms at rest. Vzz is the tensor's principal value of largest size. A coupling is the size of eQVzz/h, for the isotope's tabulated quadrupole moment Q (Stone, IAEA, INDC(NDS)-0833, 2021). A site's number counts its element's sites in the structure's order.", "The gradients are those of the magnetic state, whose order, uneven filling of the orbitals or slight distortion can give a site a gradient or an asymmetry that the structure's symmetry forbids. Where it makes a site's atoms differ, the largest is given. An NQR line leaves out the hyperfine field of that order, which would split it.", "The remaining notes are on the crystal's structure and ground state.", "r²SCAN puts the magnetic metals Cr, Fe and Co too low in energy beside many of their compounds, so one that has been made can seem unstable, most of all where that element is among its competing phases.", "In square sheets of Fe in tetrahedra, r²SCAN gives moments that are too large, and often a gap. Real crystals with such sheets are mostly metals, with smaller moments or, as in FeSe and LiFeAs, no magnetic order.", "r²SCAN can give a metal moments that are too large, or that the real one lacks, and can choose the wrong order."], "caution": "Some of these results are doubtful; see the notes after them.", "values": {"sites": {"Ba1": {"Vzz_1e21_V_per_m2": -7.49, "asymmetry": 0.07, "isotope": "137Ba", "quadrupole_coupling_size_MHz": 42.8, "highest_NQR_line_MHz": 21.4}, "Ba2": {"Vzz_1e21_V_per_m2": -7.79, "asymmetry": 0.32, "isotope": "137Ba", "quadrupole_coupling_size_MHz": 44.4, "highest_NQR_line_MHz": 22.6}, "Fe": {"Vzz_1e21_V_per_m2": 2.64, "asymmetry": 0.89}, "As": {"Vzz_1e21_V_per_m2": -0.73, "asymmetry": 0.96, "Vzz_axis": "along a", "isotope": "75As", "quadrupole_coupling_size_MHz": 5.49, "highest_NQR_line_MHz": 3.13}, "P1": {"Vzz_1e21_V_per_m2": -0.26, "asymmetry": 0.19}, "P2": {"Vzz_1e21_V_per_m2": 0.33, "asymmetry": 0.22}, "P3": {"Vzz_1e21_V_per_m2": 0.47, "asymmetry": 0.36}}}, "structure": {"cell": {"a": 5.465, "b": 5.673, "c": 12.824}, "sites": [["Ba", "2a", 0, 0, -0.0005], ["Ba", "2b", 0.5, 0, 0.5], ["Fe", "8f", 0.2543, 0.2468, 0.2539], ["As", "2a", 0, 0, 0.647], ["P", "2a", 0, 0, 0.3487], ["P", "2b", 0.5, 0, 0.1552], ["P", "2b", 0.5, 0, 0.8503]], "relaxed_in": "r²SCAN", "starting_structure": "a calculated one from the Materials Project"}, "ground_state": {"method": "r²SCAN", "program": "dft", "energy_above_hull_meV_per_atom": 5, "magnetic_order": "antiferromagnetic"}, "notes_on_the_results": {"notes": ["By Löwdin's projections, As's p orbital along the axis of Vzz holds 1.35 electrons, and the two across it 1.35 each on average. These counts move charge from anions to cations, so they compare only between sites with like neighbours, and to about 0.03 electron. In our tests an imbalance of under 0.2 electron followed the gradient poorly.", "At Ba1, Ba2, Fe, P1, P2 and P3, a coarser mesh of k-points may change the gradient by up to a quarter, or by 0.04 × 10²¹ V/m² where it is small.", "Where the asymmetry is near 1, Vzz's sign and axis say little."]}, "run_times": {"this_property": ["r²SCAN single point with electric field gradients, 2 runs (10 atoms, spin-polarised): 2.0 min (900 k-points) and 4.5 min (2,048 k-points) on 16 vCPUs (AMD EPYC).", "r²SCAN single point (10 atoms, 504 k-points, spin-polarised): 96 s on 16 vCPUs (AMD EPYC).", "Together these used 2.1 vCPU-hours."]}}